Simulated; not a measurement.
{"material": "amorphous SiO₂/largely crystalline HfO₂ with an oxide layer of 75% In and 25% Ho", "family": "dipole layers between amorphous silica and largely crystalline hafnia", "design": {"dopant": "Ho", "codopant": "In", "share": 75}, "added_cations_1e14_per_cm2": {"Ho": 1.81, "In": 5.44}, "method": "Learned potentials made this structure. NEP89 quenched the two films, and PET-MAD relaxed them, and then, with every mass set to 25 u, melted the middle of the stack at 5000 K, held it at 3200 K for 4.5 ps, cooled it to 1400 K in 9 ps and then to 100 K, and relaxed it. r²SCAN in our DFT code at 500 eV (PAW, Γ point, dipole correction) then relaxed it for up to 12 steps, towards 0.12 eV/Å. Atoms tagged 0 stayed where the potentials put them, and those tagged 2 moved as one body. The undoped stacks' and crystalline oxides' values were calculated beforehand in our DFT code, with the same PAW files. A threshold shift is the vacuum step of a blank, which is the same stack with a layer of HfO₂, less this stack's. The learned potential is poor for open 4f shells, so it melted Y in place of Ho, and only the DFT relaxation tells the two apart. There Ho is trivalent, with its 4f electrons held in the core, so their levels are left out of the gap.", "check_against_measurements": "This method missed its check: for six elements, differences between mean shifts were 0.32 V off, where 0.25 was allowed and predicting no change gives 0.44. That supports a large change's direction, and not its size. The other quantities are unchecked. No measured shift was compared for Ho. No measured shift was compared for In.", "limits": "There is no silicon channel, gate metal or fixed charge, and the layer was put at the interface by hand. The potentials have no explicit long-range electrostatics. PET-MAD's energies favour large dipoles more than r²SCAN's do, so it probably exaggerates differences between layers. The slab's free faces can set its gap. The melt's height is fixed by an assumed volume for each oxide, which the added thickness mostly repeats.", "note": "This is one small glass. Its step scatters from glass to glass by 0.6 to 1.2 V, depending on the layer, so only the mean of many is a prediction. A state's shares are as our DFT code divides it among the atoms, and another division would give other shares.", "caution": "Some of these results are doubtful; see the notes after them.", "zero_of_the_shifts": "The blank only adds HfO₂ to HfO₂, which should shift nothing, yet its vacuum step lies 0.26 ± 0.05 V from that of the stack with no layer, for an unknown cause. So the zero of these shifts is unsure by about that much, and those from the blank were mostly more negative than the measured ones. This layer's mean shift is negative from the blank and positive from the stack with no layer, so the calculation doesn't show which way it moves a threshold.", "threshold_shift_of_all_cells_V": {"mean": -0.193, "standard_error": 0.067, "cells": 126, "mean_from_the_stack_with_no_layer": 0.059}, "r2SCAN": {"vacuum_step_hafnia_less_silica_eV": -2.084, "slab_gap_eV": 3.191, "highest_filled_state_shares": {"O": 0.95, "Si": 0.02, "Hf": 0.01, "In": 0.02, "Ho": 0.0}, "lowest_empty_state_shares": {"O": 0.54, "Si": 0.02, "Hf": 0.04, "In": 0.39, "Ho": 0.01}, "threshold_shift_V": 0.794, "largest_force_left_eV_per_angstrom": 0.207, "dopants": {"Ho": {"effective_coordination_number": 6.27, "oxygen_bond_angstrom": 2.26, "share_of_its_oxygens_on_Si": 0.08, "share_of_its_oxygens_on_Hf": 0.77}, "In": {"effective_coordination_number": 4.15, "oxygen_bond_angstrom": 2.087, "share_of_its_oxygens_on_Si": 0.42, "share_of_its_oxygens_on_Hf": 0.47}}, "Si_O_Si_bridges": 43, "oxygens_on_one_Si": 10, "O_O_bonds": 0}, "structure_from_the_learned_potentials": {"cell_angstrom": [10.5, 10.5, 29.0], "elements": "O Si O Si O O O Si Si Si Si O O O O O O O Si O O O O O O O O Si Si O O O Si Si Si Si O O O O O Si O Si Si O O Si O O O Si Si Si O O Si O O O O O O O O O O Si Si O O Si O O O Hf Hf O O O O Hf Hf O O Hf O O O Hf Hf O Hf O O O O O O Hf Hf Hf O Hf Hf O O O O O O O O O Hf Hf Hf O O O O Hf Hf O O O Hf O O Hf O Hf Hf O Hf O O O O Hf O O O O O In O O O O In In O Ho O O Ho O In O In O In O", "tags": "00011100100010000111001100100010110000110000111000011111110011111011111012211122112222122111112111222211121111111112222122222211112121212212222211111111111111111111", "positions_angstrom": [[5.39, 8.342, 5.856], [2.246, 3.444, 5.939], [2.34, 6.485, 7.923], [3.596, 9.033, 10.913], [9.102, 5.359, 10.598], [5.903, 9.524, 13.982], [1.194, 2.421, 5.222], [0.856, 8.887, 6.438], [7.855, 4.48, 10.141], [4.861, 2.137, 6.554], [2.404, 6.354, 6.294], [0.125, 1.775, 7.547], [9.59, 9.545, 10.668], [1.341, 10.381, 6.0], [5.27, 7.155, 8.171], [6.27, 3.005, 6.566], [5.158, 4.375, 8.414], [3.71, 2.848, 10.491], [2.629, 1.633, 10.857], [8.072, 5.724, 13.529], [3.773, 2.955, 5.647], [7.704, 4.504, 8.45], [8.922, 9.493, 13.44], [4.04, 2.514, 13.724], [3.962, 6.274, 5.926], [1.108, 8.76, 8.035], [2.471, 8.13, 10.149], [6.443, 4.4, 7.419], [5.823, 9.786, 6.469], [7.312, 9.922, 5.88], [7.505, 0.389, 10.368], [1.628, 7.661, 5.699], [6.701, 5.562, 12.73], [7.088, 1.867, 10.792], [0.986, 2.712, 8.527], [5.941, 8.342, 9.027], [6.418, 5.698, 6.427], [5.719, 9.681, 8.098], [3.295, 0.139, 10.851], [10.159, 7.443, 12.144], [4.353, 1.982, 8.105], [0.433, 1.247, 6.043], [5.031, 0.62, 5.996], [8.786, 10.09, 6.433], [9.912, 9.027, 12.202], [5.052, 8.628, 10.337], [3.756, 8.612, 12.492], [1.553, 7.498, 8.937], [9.752, 8.802, 6.17], [9.444, 0.815, 5.581], [1.853, 4.984, 5.604], [5.603, 2.681, 13.392], [0.136, 5.187, 10.2], [4.96, 8.197, 13.541], [10.244, 0.218, 15.917], [6.305, 1.794, 14.616], [6.153, 0.235, 15.078], [6.175, 2.496, 9.661], [0.121, 3.906, 9.174], [8.699, 10.322, 8.048], [7.519, 8.382, 9.42], [6.692, 5.173, 11.099], [5.961, 4.246, 13.397], [0.376, 6.614, 9.489], [1.556, 1.72, 9.658], [2.088, 3.343, 7.538], [1.184, 4.937, 11.389], [8.387, 9.782, 9.579], [4.739, 3.024, 9.241], [8.263, 2.988, 10.775], [6.203, 1.861, 12.132], [5.295, 6.881, 6.569], [6.376, 5.671, 18.094], [7.766, 0.473, 23.774], [7.438, 9.223, 21.961], [4.89, 5.826, 19.546], [7.298, 0.389, 18.319], [8.855, 7.414, 19.77], [10.207, 0.478, 23.723], [4.909, 9.229, 21.765], [3.342, 9.356, 18.285], [2.118, 3.756, 18.272], [1.076, 3.973, 22.25], [2.515, 3.972, 23.776], [4.956, 7.478, 23.723], [8.912, 5.723, 23.35], [8.597, 1.934, 17.977], [7.766, 3.973, 23.778], [2.189, 2.223, 21.962], [9.915, 2.141, 19.643], [7.612, 7.386, 18.141], [5.765, 0.438, 19.93], [7.54, 3.959, 18.086], [7.451, 0.03, 16.034], [2.516, 0.472, 23.776], [10.431, 7.776, 15.285], [8.819, 3.949, 19.639], [8.596, 0.419, 19.925], [7.438, 2.224, 21.962], [3.66, 5.722, 23.351], [3.661, 9.222, 23.349], [6.326, 3.974, 22.251], [0.809, 7.432, 20.188], [10.09, 5.667, 19.585], [9.914, 9.204, 19.641], [2.188, 9.223, 21.961], [8.956, 5.79, 17.843], [3.648, 4.228, 19.507], [6.146, 7.491, 20.066], [0.801, 3.854, 20.098], [4.884, 0.205, 16.104], [0.575, 2.401, 17.856], [6.09, 4.036, 20.103], [8.363, 3.853, 16.221], [4.821, 2.426, 19.611], [1.075, 0.473, 22.25], [8.912, 2.224, 23.351], [10.207, 3.978, 23.72], [10.161, 2.23, 21.766], [0.779, 8.902, 18.14], [7.767, 7.473, 23.775], [1.076, 7.473, 22.248], [8.911, 9.223, 23.35], [2.516, 7.472, 23.774], [10.16, 9.232, 21.764], [10.16, 5.732, 21.764], [4.807, 9.019, 19.709], [7.852, 7.576, 16.116], [6.123, 2.328, 18.075], [2.176, 7.5, 18.662], [2.188, 5.722, 21.961], [9.022, 9.172, 15.441], [6.326, 7.473, 22.25], [0.705, 0.479, 19.97], [6.325, 0.472, 22.249], [6.071, 9.015, 18.038], [7.439, 5.722, 21.964], [10.207, 7.478, 23.72], [2.31, 0.663, 15.642], [3.661, 2.222, 23.352], [4.911, 2.229, 21.767], [4.956, 3.977, 23.722], [4.957, 0.475, 23.722], [4.91, 5.732, 21.766], [4.109, 7.785, 14.859], [1.107, 0.668, 13.988], [8.631, 9.298, 17.997], [3.96, 6.799, 17.836], [3.158, 1.841, 18.669], [1.243, 5.692, 18.272], [1.046, 3.776, 13.03], [1.039, 7.236, 13.604], [3.015, 3.686, 16.568], [9.142, 5.811, 15.356], [0.918, 9.516, 12.799], [5.804, 6.947, 12.945], [1.683, 0.365, 17.71], [1.848, 1.921, 12.264], [4.522, 8.565, 16.639], [3.528, 7.459, 20.189], [9.623, 2.211, 16.103], [0.784, 5.345, 14.345], [3.808, 2.066, 15.709], [0.055, 2.448, 14.262]]}, "structure_after_r2SCAN": {"cell_angstrom": [10.5, 10.5, 29.0], "elements": "O Si O Si O O O Si Si Si Si O O O O O O O Si O O O O O O O O Si Si O O O Si Si Si Si O O O O O Si O Si Si O O Si O O O Si Si Si O O Si O O O O O O O O O O Si Si O O Si O O O Hf Hf O O O O Hf Hf O O Hf O O O Hf Hf O Hf O O O O O O Hf Hf Hf O Hf Hf O O O O O O O O O Hf Hf Hf O O O O Hf Hf O O O Hf O O Hf O Hf Hf O Hf O O O O Hf O O O O O In O O O O In In O Ho O O Ho O In O In O In O", "tags": "00011100100010000111001100100010110000110000111000011111110011111011111012211122112222122111112111222211121111111112222122222211112121212212222211111111111111111111", "positions_angstrom": [[5.39, 8.342, 5.856], [2.246, 3.444, 5.939], [2.34, 6.485, 7.923], [3.602, 8.99, 10.89], [8.998, 5.315, 10.545], [5.986, 9.214, 13.763], [1.194, 2.421, 5.222], [0.856, 8.887, 6.438], [7.829, 4.33, 10.096], [4.861, 2.137, 6.554], [2.404, 6.354, 6.294], [0.125, 1.775, 7.547], [9.603, 9.515, 10.568], [1.341, 10.381, 6.0], [5.27, 7.155, 8.171], [6.27, 3.005, 6.566], [5.158, 4.375, 8.414], [3.789, 2.801, 10.496], [2.704, 1.582, 10.826], [8.06, 5.426, 13.346], [3.773, 2.955, 5.647], [7.704, 4.504, 8.45], [9.006, 9.191, 13.363], [4.216, 2.025, 13.843], [3.962, 6.274, 5.926], [1.108, 8.76, 8.035], [2.488, 8.09, 10.125], [6.443, 4.4, 7.419], [5.823, 9.786, 6.469], [7.312, 9.922, 5.88], [7.458, 0.28, 10.321], [1.628, 7.661, 5.699], [6.637, 5.282, 12.636], [7.111, 1.773, 10.708], [0.986, 2.712, 8.527], [5.941, 8.342, 9.027], [6.418, 5.698, 6.427], [5.719, 9.681, 8.098], [3.356, 0.097, 10.763], [10.118, 7.349, 11.83], [4.353, 1.982, 8.105], [0.433, 1.247, 6.043], [5.031, 0.62, 5.996], [8.786, 10.09, 6.433], [9.994, 8.926, 12.055], [5.074, 8.603, 10.34], [3.769, 8.529, 12.436], [1.553, 7.498, 8.937], [9.752, 8.802, 6.17], [9.444, 0.815, 5.581], [1.853, 4.984, 5.604], [5.68, 2.408, 13.372], [0.035, 5.184, 10.172], [4.982, 7.936, 13.356], [10.275, -0.256, 15.785], [6.638, 1.443, 14.358], [6.276, -0.081, 14.818], [6.275, 2.494, 9.554], [0.121, 3.906, 9.174], [8.699, 10.322, 8.048], [7.526, 8.319, 9.366], [6.597, 4.862, 11.036], [5.917, 4.004, 13.408], [0.387, 6.575, 9.472], [1.573, 1.767, 9.688], [2.088, 3.343, 7.538], [0.924, 4.867, 11.517], [8.384, 9.716, 9.532], [4.792, 3.008, 9.233], [8.34, 2.854, 10.738], [6.136, 1.769, 11.968], [5.295, 6.881, 6.569], [6.14, 5.182, 17.766], [7.542, -0.044, 23.429], [7.214, 8.706, 21.615], [4.637, 5.334, 19.185], [7.107, -0.123, 18.033], [8.634, 6.914, 19.455], [9.982, -0.04, 23.378], [4.685, 8.712, 21.419], [3.105, 8.937, 18.006], [1.85, 3.286, 17.898], [0.851, 3.455, 21.904], [2.291, 3.454, 23.43], [4.732, 6.96, 23.377], [8.687, 5.206, 23.004], [8.33, 1.471, 17.707], [7.542, 3.455, 23.433], [1.964, 1.705, 21.616], [9.702, 1.658, 19.308], [7.37, 6.898, 17.847], [5.545, -0.047, 19.584], [7.304, 3.475, 17.81], [7.578, -0.323, 15.777], [2.292, -0.046, 23.43], [10.374, 7.191, 15.015], [8.599, 3.447, 19.359], [8.388, -0.087, 19.623], [7.214, 1.707, 21.617], [3.436, 5.205, 23.005], [3.437, 8.704, 23.004], [6.101, 3.457, 21.905], [0.597, 6.931, 19.842], [9.871, 5.164, 19.271], [9.722, 8.693, 19.316], [1.964, 8.706, 21.616], [8.698, 5.26, 17.577], [3.415, 3.723, 19.138], [5.921, 6.974, 19.732], [0.585, 3.371, 19.774], [5.07, -0.106, 15.922], [0.342, 1.91, 17.571], [5.871, 3.52, 19.755], [8.1, 3.342, 15.945], [4.589, 1.941, 19.268], [0.85, -0.044, 21.905], [8.688, 1.706, 23.006], [9.982, 3.461, 23.374], [9.936, 1.713, 21.42], [0.555, 8.388, 17.782], [7.542, 6.955, 23.43], [0.851, 6.956, 21.902], [8.687, 8.705, 23.005], [2.291, 6.954, 23.428], [9.935, 8.715, 21.418], [9.935, 5.214, 21.419], [4.577, 8.491, 19.376], [7.774, 7.118, 15.869], [5.814, 1.912, 17.666], [1.957, 7.003, 18.3], [1.964, 5.204, 21.616], [9.083, 8.644, 15.284], [6.101, 6.956, 21.904], [0.507, -0.036, 19.638], [6.1, -0.045, 21.904], [5.883, 8.534, 17.734], [7.214, 5.205, 21.618], [9.982, 6.961, 23.375], [2.459, 0.083, 15.491], [3.436, 1.705, 23.006], [4.686, 1.711, 21.422], [4.732, 3.46, 23.377], [4.732, -0.043, 23.376], [4.685, 5.214, 21.42], [4.208, 7.395, 14.661], [1.225, 0.308, 13.896], [8.435, 8.805, 17.715], [3.775, 6.413, 17.541], [2.995, 1.366, 18.204], [0.997, 5.209, 17.918], [0.579, 3.236, 12.802], [0.548, 6.349, 13.224], [2.729, 3.281, 16.205], [8.952, 5.277, 15.267], [0.968, 9.468, 12.456], [5.778, 6.679, 12.723], [1.418, -0.101, 17.413], [1.967, 1.789, 12.27], [4.27, 8.387, 16.326], [3.287, 6.951, 19.876], [9.11, 1.544, 15.666], [0.349, 4.628, 14.27], [3.833, 1.641, 15.814], [-0.289, 1.758, 13.918]]}, "notes_on_the_results": {"known_limit": "Where our DFT code holds a lanthanide's 4f shell in the core, it uses pslibrary's PAW files with an added f projector. That projector was set by agreement with VASP, so a repeat in VASP isn't wholly independent. "}, "run_times": ["melt and quench of 2 cells with the learned potential PET-MAD, 64 runs (164 atoms): 1,989 to 6,169 s each on 4 vCPUs (AMD EPYC, Intel Xeon).", "r²SCAN relaxation in our DFT code, 128 runs (164 atoms): 141 to 1,187 s each on 16 vCPUs (AMD EPYC, Intel Xeon).", "HSE06 single point in our DFT code, 4 runs (164 atoms): 423 to 1,317 s each on 16 vCPUs (AMD EPYC, Intel Xeon)."]}